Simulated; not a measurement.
{"formula": "Sn3Bi2Sb6", "space_group": "R-3m", "property": "a calculation that gave no result", "of": {"calculation": "a search for hops in a learned potential", "settings": {"ion": "Sb", "by": "vacancy"}}, "method": {"name": "a search for hops in a learned potential, for the crystal as relaxed in r²SCAN+rVV10", "program": "UPET 0.3.1, and the DFT code"}, "structure": {"cell": {"a": 4.402, "c": 60.374}, "sites": [["Sn", "3a", 0, 0, 0], ["Sn", "6c", 0, 0, 0.2779], ["Bi", "6c", 0, 0, 0.1807], ["Sb", "6c", 0, 0, 0.0896], ["Sb", "6c", 0, 0, 0.3632], ["Sb", "6c", 0, 0, 0.4479]], "relaxed_in": "r²SCAN+rVV10", "starting_structure": "a calculated one, made by putting other elements into a structure from the Materials Project or the Crystallography Open Database and relaxing it with the learned potential PET-OMat"}, "ground_state": {"method": "r²SCAN+rVV10", "program": "dft", "energy_above_hull_meV_per_atom": 22, "magnetic_order": "none"}, "notes_on_the_results": {"notes": ["No barrier is given for Sb by vacancies in all three directions, since the search in the learned potential failed to reach the saddle of a hop that may decide the barrier, and a second search, in PET-OMat, gave no sound path either. So DFT had no sound path to calculate. The search ran in the learned potential PET-MAD, in a supercell of 66 atoms that repeats every 8.8 Å, with the crystal's lattice held. The vacancy and its saddles were then relaxed again in a cell of 264 atoms (19.2 Å), whose energies are given. The vacancy is lowest at Sb3. It is 0.35 eV higher at Sb2 (1 atom of Sn has moved 3.2 Å) and 0.54 eV higher at Sb1. Energies are counted from the vacancy's lowest form. The vacancy's lowest hops are one from Sb3 to Sb1, of 2.95 Å, with its saddle at 0.71 eV; one from Sb3 to Sb3, of 4.40 Å along a, at 1.39 eV; one from Sb3 to Sb1, of 5.30 Å, at 1.83 eV; one from Sb1 to Sb1, of 4.40 Å along a, at 1.85 eV; one from Sb3 to Sb2, of 5.11 Å along c, at 1.88 eV. Of 11 candidate hops, 6 were followed to a saddle. Halfway along, and roughly relaxed by the potential in the smaller cell, 2 hops whose saddles weren't reached lie at 0.42 eV and 1.85 eV. The search broke down there, so that is no result. The search was then repeated with PET-OMat as the potential. As the potential relaxes them, without DFT, the hops that it followed to a saddle cross the crystal in all three directions at 2.22 eV, which fails a check and may be far off. That figure doesn't count as a value. Every barrier, place, length and energy here, but the perfect crystal's, comes from structures that the learned potential relaxed and DFT didn't. Fixed settings of the search for hops, unless a run says otherwise: BFGS relaxes the defect's forms to 0.015 eV/Å or for 150 steps, whichever comes first. Each hop is first relaxed halfway along, in up to 5 of the roomiest ways past the atoms in between. Only hops that may bear on a barrier, and a few more, get a band, by one of those ways. Another way gets one only if its middle lies below that band's top, so a lower way can be missed. A band starts with 5 to 9 images between its ends, and has springs of 1 eV/Å² and the improved tangent. FIRE moves it to 0.3 eV/Å or for 25 steps, and then, with its top image climbing and looser limits for the others, to 0.04 eV/Å or for 80 steps. A band that passes a resting place is split there. A top image that hasn't settled is then moved on its own, by BFGS. A hop is given up if its ends relax to other places, if over 0.12 eV/Å is left on its top image, or if an atom jumps over 2.2 Å between images. In a larger cell BFGS relaxes each form and saddle to 0.01 eV/Å or for 110 steps, with a saddle kept from moving along its unstable mode, or along its band if none is found. It counts as lost there if its fastest atom's distance to one of its 4 nearest neighbours changes by over 0.3 Å. Any band still running 120 minutes into the search is stopped, and so is any relaxation at 180 minutes. Fixed settings of the denser bands in PET-MAD: up to 12 hops that still have no saddle, and may decide the easiest path or the barrier that was asked for, get such bands from two starts, and keep the lower. Those have 7 to 35 images between their ends, whatever number the run has set, and springs of 5 eV/Å². FIRE moves them whole for up to 250 steps, and only then do their top images climb, by BFGS. They are given up 220 minutes into the search, and in this potential the search's other two limits on time are 180 minutes longer than usual. Within one search, any second potential only recalculates the energies, with no atom moved, and its figures aren't given here."]}, "run_times": {"this_calculation": ["The learned potential PET-MAD, relaxations and nudged elastic bands for a vacancy's hops, then single points of the smaller cell in PET-OMat (65 atoms, at least 6 paths, minima and saddles relaxed again with 263 atoms): 12 min on 16 vCPUs (AMD EPYC).", "The learned potential PET-OMat, relaxations and nudged elastic bands for a vacancy's hops, then single points of the smaller cell in PET-MAD (65 atoms, at least 11 paths, minima and saddles relaxed again with 263 atoms): 61 min on 16 vCPUs (Intel Xeon).", "Together these used 19 vCPU-hours."]}}